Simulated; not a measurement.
{"formula": "Cs4Zn2PbSn", "space_group": "Amm2", "property": "Mössbauer parameters", "of": {"nucleus": "119Sn"}, "method": {"name": "r²SCAN", "program": "dft", "known_error": "In our tests its isomer shifts missed 27 measured ones by 0.12 mm/s on average, and its splittings were typically a quarter off, and too large for tin(II)."}, "notes": ["The parameters are for atoms at rest. Velocities are for the γ ray of 23.87 keV. The splitting has the sign of eQVzz, for the excited level's tabulated quadrupole moment Q of −132 mb (Stone, IAEA, INDC(NDS)-0833, 2021).", "The isomer shift is against CaSnO₃ or SnO₂, from the density at the nucleus by a straight line that is fitted to the measured shifts of 27 sites. How well it ranks similar crystals hasn't been tested.", "Spin–orbit coupling is left out, which can move the gradients at and beside Pb and Sn. In our tests it moved some heavy elements' by next to nothing, and Bi's in Bi₂Se₃ by over half."], "caution": "The crystal's structure or ground state is in some doubt; see the notes after the results.", "values": {"sites": {"Sn": {"isomer_shift_mm_per_s": 2.01, "quadrupole_splitting_mm_per_s": -0.2, "Vzz_1e21_V_per_m2": 2.2, "asymmetry": 0.68, "Vzz_axis": "along c"}}}, "structure": {"cell": {"a": 7.12, "b": 12.13, "c": 8.283}, "sites": [["Cs", "4d", 0, 0.1638, 0], ["Cs", "4e", 0.5, 0.1653, 0.3258], ["Zn", "4c", 0.2528, 0, 0.6663], ["Pb", "2a", 0, 0, 0.4325], ["Sn", "2b", 0.5, 0, 0.8948]], "relaxed_in": "r²SCAN", "starting_structure": "a calculated one from the Open Quantum Materials Database"}, "ground_state": {"method": "r²SCAN", "program": "dft", "energy_above_hull_meV_per_atom": 0, "magnetic_order": "none"}, "notes_on_the_results": {"notes": ["By Löwdin's projections, Sn's valence shell holds 1.59 s and 3.55 p electrons, of which the p orbital along the axis of Vzz holds 1.17 electrons, and the two across it 1.19 each on average. These counts move charge from anions to cations, so they compare only between sites with like neighbours, and to about 0.03 electron. In our tests an imbalance of under 0.2 electron followed the gradient poorly. In a few test crystals an s electron was worth about +3.6 mm/s of shift, and a p electron −0.4.", "The remaining notes are on the crystal's structure and ground state.", "Spin–orbit coupling narrows the gap in r²SCAN little, if at all. In our tests on such compounds of Pb, Bi or Po, that gap was typically 20 to 30% narrower than HSE06's, which may itself be too wide."]}, "run_times": {"this_property": ["r²SCAN single point with electric field gradients (8 atoms, 120 k-points): 15 s on 4 vCPUs (AMD EPYC).", "r²SCAN single point (8 atoms, 120 k-points): 18 s on 4 vCPUs (AMD EPYC).", "Together these used 2.2 vCPU-minutes."]}}